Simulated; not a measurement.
{"formula": "TlMnTiCl6", "space_group": "Cc", "property": "Bader charges", "method": {"name": "r²SCAN+U+rVV10 (U = 1.7 eV on Mn and 1.4 eV on Ti), with Bader's analysis of the density", "program": "our DFT code", "known_error": "In our tests on over 100 crystals, our DFT code's and VASP's mean charges of an element differed by 0.01 e in the median, and by about 0.3 e at most, in perchlorates, where our DFT code's match a calculation with all the electrons."}, "notes": ["A Bader charge is not an oxidation state: in a salt it's usually smaller, and in an alloy it also counts how the atoms share the space.", "Our own script averages the atoms' charges, and gives any maximum of the density on a bond between two like atoms of a non-metal or metalloid to those atoms.", "The values leave out spin–orbit coupling.", "The remaining notes are on the crystal's structure and ground state.", "The crystal's structure is within 0.1 Å of space group P-31c.", "In our tests on five chlorides and bromides, the gap in r²SCAN with a U was up to 1.5 eV too narrow.", "r²SCAN+U+rVV10 can choose the wrong magnetic order, or give one to a crystal that really has none.", "With a U, an order of the d orbitals can distort a crystal far more than it really does."], "caution": "The crystal's structure or ground state is in some doubt; see the notes after the results.", "structure": {"cell": {"a": 6.493, "b": 11.254, "c": 13.61, "beta": 90.1}, "sites": [["Tl", "4a", 0, 0.0005, 0], ["Mn", "4a", 0.0064, 0.3351, 0.75], ["Ti", "4a", 0.002, 0.3328, 0.25], ["Cl", "4a", 0.1247, 0.495, 0.144], ["Cl", "4a", 0.1813, 0.189, 0.1474], ["Cl", "4a", 0.1976, 0.1841, 0.6465], ["Cl", "4a", 0.3086, 0.3148, 0.3529], ["Cl", "4a", 0.3209, 0.3095, 0.856], ["Cl", "4a", 0.3756, 0.0068, 0.853]], "relaxed_in": "r²SCAN+U+rVV10 (U = 1.7 eV on Mn and 1.4 eV on Ti)", "starting_structure": "a calculated one from the Alexandria database"}, "values": {"mean_charges_e": {"Tl": 0.8, "Mn": 1.46, "Ti": 1.93, "Cl": -0.7}, "mean_basin_volumes_Å3": {"Tl": 32.5, "Mn": 11.2, "Ti": 9.6, "Cl": 31.3}}, "ground_state": {"method": "r²SCAN+U+rVV10", "program": "our DFT code", "energy_above_hull_meV_per_atom": 24, "magnetic_order": "ferromagnetic", "kind_of_order_is_decided_in_this_method": false}, "notes_on_the_results": {"notes": ["The basins leave out 3% of the cell, where the density is under 0.001 electrons per bohr³.", "The remaining notes are on the crystal's structure and ground state.", "The crystal's relaxation began in space group P-31c with 18 atoms in the primitive cell, and didn't keep that symmetry.", "The magnetic order is undecided, since the lowest states are too close to rank with confidence.", "The gap depends on the order: in r²SCAN+U+rVV10 and on the same k-points, another state, with opposed spins and no net moment, has a gap that is 0.07 eV wider."]}, "run_times": {"this_property": ["Our DFT code, r²SCAN+U+rVV10 single point with Bader charges (18 atoms, 108 k-points, spin-polarised): 3.2 min on 16 vCPUs (Intel Xeon)."]}}